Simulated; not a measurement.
{"formula": "Ag2InGa", "space_group": "R3m", "property": "orbital make-up of the electronic states", "method": {"name": "r²SCAN, with Löwdin's projections of the states", "program": "our DFT code", "known_error": "In our tests on 61 crystals, our DFT code and VASP agreed within 0.05 eV on a centre and 1 point on a share nine times in ten, but another choice of orbitals often changes a share by 10 to 60% of itself, and typically moves a centre by 0.1 eV, or by 0.3 for an early metal's d and 0.7 for a metal's p."}, "notes": ["Our DFT code projects the states on free atoms' orbitals, made orthogonal by Löwdin's method, and our own script averages over energy, so counts and shares are approximate.", "A shell's centre is the mean energy of the middle 80% of its filled states, over all its element's atoms, and its marks are the means around their 10% and 90% points. Its count includes its share of the bonds, so a formally empty shell has one too.", "Energies are from the Fermi level, and states are counted down to −12 eV, or −17 for In 5s, In 5p, Ga 4s and Ga 4p. A shell may have gaps between its marks, so its centre is a mean and needn't be a level. Weight in a distant band can pull a mark far out, and the centre too.", "Densities of states are of both spins, and are converged to about 5%, except beside narrow peaks and in dips. Those at the Fermi level are averaged over about 0.1 eV, so beside a steep edge they take in its tail.", "The rest of the states lies in shells that aren't named, such as most elements' outer s, or in no orbital, as between the atoms. Most metals' empty p shells aren't projected on, so their neighbours' counts and shares take in part of that weight.", "These states are calculated without spin–orbit coupling, which would split In 5p."], "structure": {"cell": {"a": 3.105, "c": 27.173}, "sites": [["Ag", "3a", 0, 0, 0], ["Ag", "3a", 0, 0, 0.1765], ["In", "3a", 0, 0, 0.4217], ["Ga", "3a", 0, 0, 0.5883]], "relaxed_in": "r²SCAN", "starting_structure": "a calculated one from the Alexandria database"}, "values": {"filled_shells": {"Ag 4d": {"electrons_per_atom": 9.8, "centre_eV": -5.23, "lower_mark_eV": -6.2, "upper_mark_eV": -4.1}, "In 5s": {"electrons_per_atom": 1.2, "centre_eV": -5.61, "lower_mark_eV": -9.4, "upper_mark_eV": -1.0}, "In 5p": {"electrons_per_atom": 2.2, "centre_eV": -3.95, "lower_mark_eV": -8.1, "upper_mark_eV": -0.7}, "Ga 4s": {"electrons_per_atom": 1.4, "centre_eV": -5.94, "lower_mark_eV": -9.3, "upper_mark_eV": -1.2}, "Ga 4p": {"electrons_per_atom": 2.2, "centre_eV": -3.59, "lower_mark_eV": -7.9, "upper_mark_eV": -0.6}}, "states_at_the_fermi_level_per_eV_per_atom": 0.33, "mean_states_per_eV_per_atom_in_ranges_from_the_fermi_level": {"−1.5 to 0 eV": 0.33, "−0.3 to 0 eV": 0.32, "0 to 0.3 eV": 0.33, "0 to 1.5 eV": 0.3}, "shares_at_the_fermi_level_percent": {"In 5p": 27, "Ga 4p": 27, "Ga 4s": 11, "Ag 4d": 9, "In 5s": 9, "the rest": 17}, "states_at_the_fermi_level_per_eV_per_atom_of_its_element": {"Ag 4d": 0.062, "In 5s": 0.12, "In 5p": 0.36, "Ga 4s": 0.14, "Ga 4p": 0.35}}, "ground_state": {"method": "r²SCAN", "program": "our DFT code", "energy_above_hull_meV_per_atom": 91, "magnetic_order": "none"}, "notes_on_the_results": {"notes": ["Within 1.5 eV of the Fermi level the density of states, per eV and atom and averaged over about 0.1 eV, is highest (0.35) at −1.25 eV. Within 1.5 eV of the Fermi level it is lowest (0.26) at +0.90 eV."]}, "run_times": {"this_property": ["Our DFT code, r²SCAN single point with density of states (4 atoms, 13×13×13 k-mesh, 24×24×24 k-mesh for the density of states): 30 s on 16 vCPUs (AMD EPYC)."]}}